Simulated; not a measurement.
{"formula": "Sc5Ni9Si7", "space_group": "P-6", "property": "relaxed structure and formation energy", "method": {"name": "r²SCAN", "program": "dft", "known_error": "On alloys and other crystals with few anions or none in our tests, it missed measured formation enthalpies by 0.05 eV per atom and volumes by 1.5% on average. Its competing phases and elements may have used any of our builds. Put on one zero, their energies agreed within 0.13 meV per atom in nine of ten, but about one magnetic run in fifty ended in another state."}, "notes": ["A learned potential took the relaxation's first steps, and DFT finished it. No distortion of lower symmetry was looked for, except any that an order of spins or orbitals brings, so the crystal may be unstable against one.", "The hull is built from a list of measured and predicted phases of these elements, in the same method. Most of those were relaxed by a learned potential and then loosely by DFT, which in a few left the potential's cell as it was.", "In our tests the cohesive energies of 22 transition metals missed by 0.4 eV per atom on average, and a compound carries its elements' errors in proportion.", "The states at the Fermi level are averaged over about 0.1 eV.", "A label such as Sc1 counts that element's sites, in the structure's order.", "The formation energy is relative to hcp Sc (ferromagnetic in r²SCAN, unlike the real metal; the moments lower that metal by about 40 meV per Sc atom), ferromagnetic fcc Ni and diamond Si.", "Our list of phases has no other structure of this formula, so none was compared."], "structure": {"cell": {"a": 9.355, "c": 3.766}, "sites": [["Sc", "1a", 0, 0, 0], ["Sc", "1d", "1/3", "2/3", 0.5], ["Sc", "3j", 0.4351, 0.2127, 0], ["Ni", "3j", 0.1129, 0.7342, 0], ["Ni", "3k", 0.0313, 0.2779, 0.5], ["Ni", "3k", 0.4927, 0.4551, 0.5], ["Si", "1f", "2/3", "1/3", 0.5], ["Si", "3j", 0.0911, 0.4781, 0], ["Si", "3k", 0.2337, 0.2187, 0.5]], "relaxed_in": "r²SCAN", "before_relaxation": {"source": "a guess, made by putting other elements into another crystal's structure, and relaxing or resizing it with learned potentials", "space_group": "P-6", "cell": {"a": 9.397, "c": 3.734}, "sites": [["Sc", "1a", 0, 0, 0], ["Sc", "1d", "1/3", "2/3", 0.5], ["Sc", "3j", 0.4344, 0.2107, 0], ["Ni", "3j", 0.1132, 0.7331, 0], ["Ni", "3k", 0.0308, 0.2773, 0.5], ["Ni", "3k", 0.4938, 0.4558, 0.5], ["Si", "1f", "2/3", "1/3", 0.5], ["Si", "3j", 0.0923, 0.4782, 0], ["Si", "3k", 0.2341, 0.2203, 0.5]]}}, "values": {"formation_energy_eV_per_atom": -0.817, "energy_above_hull_meV_per_atom": 11, "cohesive_energy_eV_per_atom": 5.33, "band_gap_eV": 0.0, "states_at_fermi_level_per_eV_per_atom": 0.32, "unenhanced_sommerfeld_coefficient_mJ_per_K2_per_mol_of_atoms": 0.76, "density_g_per_cm3": 5.52, "volume_Å3_per_atom": 13.59, "magnetic_order": "none", "dimensions_of_bonding": 3, "is_polar": false, "nearest_neighbours_Å": {"Ni–Si": 2.22, "Sc–Si": 2.65}, "neighbours": {"Sc1": "6 Si at 2.83 Å, 9 Ni (6 at 3.10 and 3 at 3.15 Å) and 3 Sc at 3.53 Å", "Sc2": "6 Si at 2.79 Å and 12 Ni (3 at 3.01, 6 at 3.08 and 3 at 3.31 Å)", "Sc3": "5 Si (1 at 2.65, 2 at 2.66 and 2 at 2.68 Å), 7 Ni at 2.72 to 2.99 Å and 3 Sc (2 at 3.25 and 1 at 3.53 Å) [1 more Si at 3.41 Å]", "Ni1": "4 Si (1 at 2.25, 1 at 2.30 and 2 at 2.33 Å), 4 Ni (2 at 2.65 and 2 at 2.68 Å) and 4 Sc (1 at 2.72, 2 at 3.08 and 1 at 3.15 Å) [distorted cuboctahedron]", "Ni2": "4 Si (1 at 2.22, 1 at 2.40 and 2 at 2.51 Å), 3 Ni (1 at 2.53 and 2 at 2.68 Å) and 5 Sc (2 at 2.80, 2 at 3.10 and 1 at 3.31 Å)", "Ni3": "4 Si (3 at 2.32 and 1 at 2.41 Å), 3 Ni (1 at 2.53 and 2 at 2.65 Å) and 5 Sc (2 at 2.79, 2 at 2.99 and 1 at 3.01 Å) [distorted cuboctahedron]", "Si1": "3 Ni at 2.41 Å and 6 Sc at 2.66 Å", "Si2": "6 Ni at 2.25 to 2.51 Å and 3 Sc (1 at 2.65 and 2 at 2.79 Å)", "Si3": "5 Ni at 2.22 to 2.40 Å and 4 Sc (2 at 2.68 and 2 at 2.83 Å)"}, "shortest_distances_of_other_pairs_Å": {"Si–Si": 3.57}, "lowest_mixture_of_other_formulas": [{"formula": "Sc6Ni18Si11", "space_group": "Immm", "share_of_atoms": 0.476, "formation_energy_eV_per_atom": -0.768, "structure_is_from": "the Materials Project"}, {"formula": "Sc3Ni4Si4", "space_group": "Immm", "share_of_atoms": 0.299, "formation_energy_eV_per_atom": -0.863, "structure_is_from": "the Materials Project"}, {"formula": "ScNiSi", "space_group": "Pnma", "share_of_atoms": 0.225, "formation_energy_eV_per_atom": -0.909, "structure_is_from": "the Materials Project"}], "energy_above_that_mixture_meV_per_atom": 11}, "notes_on_the_results": {"notes": ["The relaxed crystal is itself among the listed phases, one built by analogy with a form of Sc₅Pt₉Si₇.", "No lower state came from starting with parallel spins."]}, "run_times": {"relaxation_and_ground_state": ["The learned potential PET-OMat, first guess at the structure, which DFT may not use (21 atoms): 10 s on 4 vCPUs (AMD EPYC).", "r²SCAN single point, 2 runs (21 atoms): 19 s (160 k-points, light settings) and 38 s (54 k-points, spin-polarised) on 4 vCPUs (AMD EPYC).", "r²SCAN single point, 3 runs (21 atoms): from 14 s to 22 s (both of those: 160 k-points, spin-polarised, light settings) on 16 vCPUs (AMD EPYC), summing to 57 s.", "r²SCAN relaxation (21 atoms, 160 k-points, 5 steps): 21 s on 16 vCPUs (AMD EPYC).", "r²SCAN single point with band energies (21 atoms, 275 k-points, bands at 113 k-points): 35 s on 16 vCPUs (AMD EPYC).", "Together these used 35 vCPU-minutes."]}}